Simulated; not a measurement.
{"formula": "V2CrMn", "space_group": "P4/mmm", "property": "orbital make-up of the electronic states", "method": {"name": "r²SCAN, with Löwdin's projections of the states", "program": "our DFT code", "known_error": "In our tests on 61 crystals, our DFT code and VASP agreed within 0.05 eV on a centre and 1 point on a share nine times in ten, but another choice of orbitals often changes a share by 10 to 60% of itself, and typically moves a centre by 0.1 eV, or by 0.3 for an early metal's d and 0.7 for a metal's p."}, "notes": ["Our DFT code projects the states on free atoms' orbitals, made orthogonal by Löwdin's method, and our own script averages over energy, so counts and shares are approximate.", "A shell's centre is the mean energy of the middle 80% of its filled states, over all its element's atoms, and its marks are the means around their 10% and 90% points. Its count includes its share of the bonds, so a formally empty shell has one too.", "Energies are from the Fermi level, and states are counted down to −12 eV, or −17 for V 3d and Cr 3d. A shell may have gaps between its marks, so its centre is a mean and needn't be a level. Weight in a distant band can pull a mark far out, and the centre too.", "Densities of states are of both spins, and are converged to about 5%, except beside narrow peaks and in dips. Those at the Fermi level are averaged over about 0.1 eV, so beside a steep edge they take in its tail.", "The rest of the states lies in shells that aren't named, such as most elements' outer s, or in no orbital, as between the atoms. Most metals' empty p shells aren't projected on, so their neighbours' counts and shares take in part of that weight.", "The remaining notes are on the crystal's structure and ground state.", "r²SCAN puts the magnetic metals Cr, Fe and Co too low in energy beside many of their compounds, so one that has been made can seem unstable, most of all where that element is among its competing phases.", "r²SCAN can give a metal moments that are too large, or that the real one lacks, and can choose the wrong order."], "values": {"filled_shells": {"V 3d": {"electrons_per_atom": 3.9, "centre_eV": -1.68, "lower_mark_eV": -3.3, "upper_mark_eV": -0.4}, "Cr 3d": {"electrons_per_atom": 5.2, "centre_eV": -1.6, "lower_mark_eV": -3.2, "upper_mark_eV": -0.5}, "Mn 3d": {"electrons_per_atom": 5.9, "centre_eV": -2.12, "lower_mark_eV": -3.4, "upper_mark_eV": -0.7}}, "states_at_the_fermi_level_per_eV_per_atom": 0.54, "mean_states_per_eV_per_atom_in_ranges_from_the_fermi_level": {"−1.5 to 0 eV": 1.51, "−0.3 to 0 eV": 0.86, "0 to 0.3 eV": 0.38, "0 to 1.5 eV": 0.52}, "shares_at_the_fermi_level_percent": {"V 3d": 50, "Mn 3d": 16, "Cr 3d": 14, "the rest": 19}, "states_at_the_fermi_level_per_eV_per_atom_of_its_element": {"V 3d": 0.55, "Cr 3d": 0.31, "Mn 3d": 0.36}}, "structure": {"cell": {"a": 2.942, "c": 5.872}, "sites": [["V", "2g", 0, 0, 0.2493], ["Cr", "1c", 0.5, 0.5, 0], ["Mn", "1d", 0.5, 0.5, 0.5]], "relaxed_in": "r²SCAN", "starting_structure": "a calculated one from the Open Quantum Materials Database"}, "ground_state": {"method": "r²SCAN", "program": "our DFT code", "energy_above_hull_meV_per_atom": 6, "magnetic_order": "ferrimagnetic"}, "notes_on_the_results": {"notes": ["Within 1.5 eV of the Fermi level the density of states, per eV and atom and averaged over about 0.1 eV, is highest (1.83) at −0.65 eV. Within 1.5 eV of the Fermi level it is lowest (0.35) at +0.25 eV.", "The remaining notes are on the crystal's structure and ground state.", "The crystal lies 6 meV per atom above another structure of this formula, one from the Materials Project in space group Fm-3m."]}, "run_times": {"this_property": ["Our DFT code, r²SCAN single point with density of states (4 atoms, 864 k-points, 5,324-point k-mesh for the density of states, spin-polarised): 55 s on 4 vCPUs (AMD EPYC)."]}}